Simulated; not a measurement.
{"formula": "AlSiO3", "space_group": "P-31m", "property": "point defect", "of": {"defect": "Si vacancy"}, "method": {"name": "r²SCAN supercell at one k-point, searched from several starting structures in PBEsol, corrected for its size, and set against HSE06's band edges", "program": "VASP 6.6.1, with our DFT code for the band edges and the permittivity, and pydefect 0.10.1 for the correction"}, "notes": ["Charges from +2 to −4 were calculated, in a supercell of 80 atoms whose images lie 9.9 Å apart. There, at one mean-value k-point, away from Γ, VASP relaxed 28 defect structures with PBEsol, and then, with r²SCAN, the best at each charge that the defect held. A relaxation stops, often at its first step in the second functional, once it is predicted to gain under 4 meV more in the first or 8 meV in the second, and that gain is counted. One that runs out of steps may have up to 50 meV left. The size correction (after Kumagai and Oba) uses a static permittivity of 6.7 to 6.8 by axis.", "The remaining notes are on the crystal's structure and ground state.", "The gap in r²SCAN is typically 20 to 30% too narrow, by our tests."], "caution": "Some of these results are doubtful; see the notes after them.", "values": {"host_band_gap_eV": 6.81, "stable_charges": null, "transition_levels": [{"charges": "+1/0", "above_valence_band_eV": null, "below_conduction_band_eV": null}, {"charges": "0/-1", "above_valence_band_eV": null, "below_conduction_band_eV": null}, {"charges": "-1/-2", "above_valence_band_eV": null, "below_conduction_band_eV": null}, {"charges": "-2/-3", "above_valence_band_eV": null, "below_conduction_band_eV": null}, {"charges": "-3/-4", "above_valence_band_eV": null, "below_conduction_band_eV": null}], "formation_energy_with_fermi_level_at_valence_band_top_eV": {"+2": 9.07, "+1": 8.49, "0": 9.71, "-1": null, "-2": null, "-3": null, "-4": null}, "formation_energy_with_fermi_level_in_mid_gap_eV": null, "growth_for_these_energies": {"favours_the_defect": "most", "chemical_potentials_from_elements_at_0_K_eV": {"Si": 0.0}, "in_equilibrium_with": ["the phases into which the crystal would decompose, in its place", "elemental Si"]}, "unpaired_electrons": {"+1": 1, "0": 2, "-1": 1, "-2": 0, "-3": 1, "-4": 0}}, "structure": {"cell": {"a": 4.712, "c": 5.587}, "sites": [["Al", "2c", "1/3", "2/3", 0], ["Si", "2e", 0, 0, 0.292], ["O", "6k", 0.33, 0, 0.1871]], "relaxed_in": "r²SCAN", "starting_structure": "a calculated one from the Alexandria database"}, "ground_state": {"method": "r²SCAN", "program": "our DFT code", "energy_above_hull_meV_per_atom": 82, "magnetic_order": "none"}, "notes_on_the_results": {"notes": ["Aligned by the mean electrostatic potential, HSE06's valence-band top lies 0.67 eV below r²SCAN's, and its conduction-band bottom 0.25 eV above r²SCAN's, whose gap is 5.90 eV with the supercell's settings. Unless it is said below, a deep level stays put while those edges move, so its depth changes by that edge's shift.", "At a charge of 0, with two unpaired electrons and 91% of the atoms' spin on three O, one O atom nearby moves 1.8 Å, into the empty site, and then has 1 Si at 1.64 Å. At a charge of −1, with one unpaired electron and 72% of the atoms' spin on two O, one O atom nearby moves 1.6 Å, into the empty site, and then has 1 Si at 1.60 Å. At a charge of +1, with one unpaired electron and 72% of the atoms' spin on one O, one O atom nearby moves 2.0 Å, into the empty site, and then has 1 O at 1.49 Å and 1 Si at 1.77 Å. At a charge of −2, its 3 nearest O (at first 1.66 Å away) move about 0.2 Å outwards. At a charge of −3, with one unpaired electron and 60% of the atoms' spin on one Si, its 3 nearest O (at first 1.66 Å away) move about 0.25 Å outwards.", "These energies put the crystal 82 meV per atom above its competing phases of other formulas, so it is taken as level with them, which narrows the chemical potentials' range or fixes them.", "The following capture's numbers are only for information, and aren't settled, since the energy of one of its two charges isn't. At a charge of −1 the defect can capture an electron from the conduction-band bottom, which frees 3.81 eV. The atoms then rearrange, by 7.9 amu^½ Å in mass-weighted distance, and give 1.24 eV to phonons, so the emission peaks at 2.57 eV. Of that relaxation, 0.55 eV is the correction for the cell's size, mostly for the ions' polarisation beyond it. The motion and its forces are only those within the cell. An atom moves by 1.5 Å or more, so that distance is too long if a like site lies nearer. By the forces that set off that motion, the phonons' mean energy is 87 meV, and so the Huang–Rhys factor is 14. That makes the band 0.77 eV wide at half its height in the cold, and 0.80 eV at 300 K. The two states' parabolas cross 1.3 eV up, which is the classical barrier to capture without light. Any error in HSE06's gap passes into these energies.", "A separate search, for the crystal's doping limits, found this defect lower, with a formation energy at the valence-band top of 10.63 eV at a charge of −1, 13.57 eV at −2, 18.81 eV at −3 and 24.80 eV at −4. So which charges are stable isn't settled, nor is any level or energy that this undercuts. Two or more of the vacancy's holes can bond the anions around it in many ways, and the search began from few of those. In our tests on cations' vacancies a wider one lowered some states by over 1 eV, and changed the stable charges of 25 of 38, mostly by adding a positive one low in the gap. So at the charges that hold that many holes the energy may be too high, and a stable charge or a level may be missing or wrong.", "These numbers aren't settled, and are only for information. The charges that came out stable are +1, 0, −1, −2, −3 and −4. With the Fermi level at the valence-band top, the formation energy came out at 12.21 eV at a charge of −1, 15.21 eV at −2, 19.08 eV at −3 and 25.05 eV at −4. Counted from the valence-band top, the runs put the level (+1/0) at 1.22 eV, the level (0/−1) at 2.50 eV, the level (−1/−2) at 3.00 eV, the level (−2/−3) at 3.87 eV and the level (−3/−4) at 5.97 eV. In mid-gap the formation energy came out at 8.39 eV.", "O₂ is taken as no richer than at 1000 K and 1 bar, and all else is at 0 K. No growth is in equilibrium with so unstable a crystal. Its own atoms' chemical potentials are on average 0.08 eV higher than those that are used, and one element's may be many times that, which would shift the formation energies, but not the levels.", "The size correction reaches 5.6 eV, so the energy at a charge of −2, −3 and −4 is less sure. Its structure at a charge of −4 isn't described here, and may differ by bonds that are broken or made. Each charge's spin was chosen at a k-point that splits degenerate levels, and in PBEsol unless another came close there, so a higher one may be the true one. Only the nearest neighbours are listed, so longer bonds may be left out. HSE06 often makes so wide a gap too narrow, by a few tenths of an eV or, in the widest, by over 2 eV, so levels may lie further from one edge or both than is given, and one just inside the true gap may be missed. The edges' error also passes into the formation energies of charged states, and of those with a shallow or localised carrier."], "on_the_method": {"known_error": "This sort of defect wasn't checked systematically, but donors' levels deeper than 0.1 eV were 0.4 eV from measured ones on average, and anion vacancies' 0.6 eV; formation energies were 0.5 eV off for Schottky and Frenkel pairs, nearly all in halides, and a like calculation of neutral oxygen vacancies was 0.8 eV off."}}, "run_times": {"this_property": ["Our DFT code, r²SCAN single point (10 atoms, 100 k-points): 5 s on 4 vCPUs (AMD EPYC).", "Our DFT code, HSE06 single point with band energies (10 atoms, 4×4×4 k-mesh, bands at 5 k-points): 12 s on 16 vCPUs (AMD EPYC).", "Our DFT code, r²SCAN single point with band energies (10 atoms, 6×6×6 k-mesh, bands at 4 k-points): 6 s on 4 vCPUs (AMD EPYC).", "Our DFT code, r²SCAN DFPT Γ-point phonons, permittivity and Born charges with their ground state (10 atoms, 100 k-points, further k-points of its own for the field's response): 13 s on 16 vCPUs (AMD EPYC).", "pydefect, finite-size charge corrections, 31 runs: 2 to 3 s each on 4 vCPUs (AMD EPYC), summing to 69 s.", "Its runs, timed or not, include those on the perfect crystal, and any on an element, but not those behind its hull of competing phases."]}}